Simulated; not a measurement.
{"formula": "Ag2MnBr6", "space_group": "Pnnm", "property": "magnetic ordering temperature, exchange couplings and magnons", "method": {"name": "r²SCAN linear response, with a classical Monte Carlo", "program": "The DFT code and UppASD 6.0.2"}, "notes": ["The spins are turned slightly, with all the electrons free to relax, and the energy is mapped on E = −Σ J e·e over pairs of unit vectors, so a positive J favours parallel spins.", "The response leaves out the U with which the crystal was relaxed.", "The Curie–Weiss temperature is much rougher than an ordering temperature, and can have the wrong sign where couplings compete.", "A coupling's neighbours are the number of such pairs that an atom of its first site has, on average.", "An element's sites are numbered as they come in the structure.", "The remaining notes are on the crystal's structure and ground state.", "r²SCAN+U+rVV10 can choose the wrong magnetic order, or give one to a crystal that really has none."], "caution": "Some of these results are doubtful; see the notes after them.", "values": {"curie_temperature_K": 194, "mean_field_temperature_K": 219, "curie_weiss_temperature_K": 219, "model_keeps_the_order": true, "magnon_bandwidth_meV": 43, "mean_spins_with_what_they_induce_μB": {"Mn": 3.04}, "chief_couplings": [{"pair": "Mn–Mn", "distance_Å": 6.14, "neighbours": 2, "J_meV": 4.17}, {"pair": "Mn–Mn", "distance_Å": 6.75, "neighbours": 2, "J_meV": 2.22}, {"pair": "Mn–Mn", "distance_Å": 7.35, "neighbours": 8, "J_meV": 2.81}, {"pair": "Mn–Mn", "distance_Å": 9.13, "neighbours": 2, "J_meV": 1.69}, {"pair": "Mn–Mn", "distance_Å": 9.13, "neighbours": 2, "J_meV": 0.94}, {"pair": "Mn–Mn", "distance_Å": 11.38, "neighbours": 8, "J_meV": 0.73}, {"pair": "Mn–Mn", "distance_Å": 11.53, "neighbours": 2, "J_meV": 0.7}, {"pair": "Mn–Mn", "distance_Å": 12.05, "neighbours": 8, "J_meV": 0.34}]}, "structure": {"cell": {"a": 6.141, "b": 6.751, "c": 11.526}, "sites": [["Ag", "4e", 0, 0, 0.1715], ["Mn", "2c", 0, 0.5, 0], ["Br", "4g", 0.2441, 0.1781, 0], ["Br", "8h", 0.2453, 0.6674, 0.1608]], "relaxed_in": "r²SCAN+U+rVV10 (U = 1.7 eV on Mn)", "starting_structure": "a calculated one from the Alexandria database"}, "ground_state": {"method": "r²SCAN+U+rVV10", "program": "dft", "energy_above_hull_meV_per_atom": 38, "magnetic_order": "ferrimagnetic"}, "notes_on_the_results": {"notes": ["An oxide or a halide without a gap is often a false metal, whose couplings can be far from the real crystal's.", "In this calculation it is a metal. The moments on Ag (0.23 μB), Br1 (0.12 μB) and Br2 (0.14 μB) count as induced, and not as spins. Induced moments are by Hirshfeld's partitioning.", "All of one atom's couplings add up to: Mn +56.7 meV. The model fades them out between 12 and 24 Å, and each sum is of the faded ones, though the chief couplings are given whole.", "In the model this order is stable against every small turn, so no spiral, canting or other order lies lower.", "The magnons are from linear spin-wave theory without anisotropy, and the stiffness D of ħω = Dq² is 509 meV Å², the geometric mean of three principal values that run from 420 to 570. That is an exchange stiffness A of 2.6 pJ/m. But the long waves depend too much on distant couplings for that to be given as a value. The higher magnons would be broadened by the electrons' spin flips.", "The response is on a k-mesh of 216 points, with a smearing of 0.1 eV.", "A metal's distant couplings converge slowly. In our test on 142 metals of up to 16 atoms, by the force theorem, a k-mesh 1.5 times as fine, with the couplings faded out by 36 Å, changed the mean-field temperature by a median 1%. It changed those stiffnesses and magnon speeds that we would give as values by a median 3%, and one in ten by over 14%, and it reversed the order's stability against small turns in 9 of the metals.", "The remaining notes are on the crystal's structure and ground state.", "The crystal comes out as a metal with its U, which suits insulators: a U favours moments, and an order of charges or orbitals that would open a gap can be missed."]}, "run_times": {"this_property": ["r²SCAN single point (18 atoms, 36 k-points, spin-polarised, light settings): 44 s on 4 vCPUs (Intel Xeon).", "r²SCAN single point with exchange couplings (18 atoms, 216 k-points, spin-polarised): 3.7 min on 16 vCPUs (Intel Xeon).", "UppASD, classical Heisenberg Monte Carlo temperature scan with the model's ground state and spin waves (2 spins and 236 couplings per cell, supercells of some thousands of spins): 2.7 min on 2 vCPUs (AMD EPYC).", "Together these used 67 vCPU-minutes."]}}